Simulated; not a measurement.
{"formula": "Zn3BeS4", "space_group": "R3m", "property": "Seebeck coefficient against doping and temperature", "of": {"carriers": "electrons"}, "method": {"name": "Boltzmann equation at a constant relaxation time, on HSE06's bands with spin–orbit coupling, as our own script fitted them to its levels and r²SCAN's", "program": "The DFT code and BoltzTraP2 26.3.1", "known_error": "In our only tests with gaps over 1 eV in r²SCAN, on three oxides and TiCoSb, whose gaps reach 2.2 eV, it fell short of all 14 measured coefficients, typically by a third. Our checks add no k-points between the lines that a note describes, so a value can occasionally be off by several times what they show, above all where many bands cross near an edge, as in a supercell."}, "notes": ["Each mass is that of one parabolic band with as many electrons and the same conductivity or Seebeck coefficient.", "The values without an axis are for grains of all orientations side by side.", "While one sign of carrier conducts, the coefficient depends on how the relaxation time changes with energy, and not on its length. The second set of values has scattering in proportion to the density of states, which in doped crystals missed measurements by more, nearly always falling short, and sometimes had the wrong sign.", "Doping only moves the Fermi level in the static crystal's bands, which is crude at 10²¹ per cm³. Phonon drag and polarons are left out, and whether the crystal can be so doped or so heated isn't calculated.", "The remaining notes are on the crystal's structure and ground state.", "The gap in r²SCAN is typically 20 to 30% too narrow, by our tests."], "values": {"net_doping_per_cm3": [1e+18, 1e+19, 1e+20, 1e+21], "seebeck_coefficient_microvolt_per_K": {"300 K": [-306, -131, -70, null], "600 K": [-416, -232, -132, null], "900 K": [null, -327, -188, null]}, "seebeck_coefficient_with_scattering_by_density_of_states_microvolt_per_K": {"300 K": [-260, -93, 34, null], "600 K": [null, null, -4, null], "900 K": [null, null, null, null]}, "seebeck_coefficient_by_axis_microvolt_per_K": {"a": {"300 K": [-307, -131, -70, null], "600 K": [-416, -232, -134, null], "900 K": [null, -330, -192, null]}, "c": {"300 K": [-306, -130, -69, null], "600 K": [-415, -230, -129, null], "900 K": [null, -321, -178, null]}}, "conductivity_over_relaxation_time_1e18_per_ohm_m_s": {"300 K": [0.12, 1.1, 9.2, null], "600 K": [0.11, 1.1, 8.7, null], "900 K": [null, 0.93, 8.1, null]}, "conductivity_over_relaxation_time_by_axis_1e18_per_ohm_m_s": {"a": {"300 K": [0.12, 1.1, 9.2, null], "600 K": [0.11, 1.1, 8.8, null], "900 K": [null, 0.94, 8.2, null]}, "c": {"300 K": [0.12, 1.2, 9.2, null], "600 K": [0.11, 1.1, 8.6, null], "900 K": [null, 0.92, 7.8, null]}}, "fermi_level_above_the_conduction_band_bottom_eV": {"300 K": [-0.02, 0.06, 0.26, null], "600 K": [-0.11, 0.02, 0.23, null], "900 K": [-0.23, -0.05, 0.18, null]}, "conductivity_mass_in_electron_masses": {"300 K": [0.24, 0.25, 0.31, null], "600 K": [0.26, 0.27, 0.32, null], "900 K": [null, 0.3, 0.35, null]}, "seebeck_mass_in_electron_masses": {"300 K": [0.23, 0.23, 0.52, null], "600 K": [0.27, 0.29, 0.55, null], "900 K": [null, 0.42, 0.62, null]}, "highest_power_factor_over_relaxation_time_1e10_W_per_m_K2_s": {"300 K": 7.4, "600 K": 24, "900 K": null}, "doping_at_that_power_factor_per_cm3": {"300 K": 3e+20, "600 K": 4e+20, "900 K": null}, "seebeck_coefficient_at_that_power_factor_microvolt_per_K": {"300 K": -58, "600 K": -91, "900 K": null}, "with_a_coefficient_of_at_least_100_microvolt_per_K": {"highest_power_factor_over_relaxation_time_1e10_W_per_m_K2_s": {"300 K": 2.0, "600 K": 23}, "doping_at_that_power_factor_per_cm3": {"300 K": 1e+19, "600 K": 3e+20}, "seebeck_coefficient_at_that_power_factor_microvolt_per_K": {"300 K": -133, "600 K": -101}}, "gap_of_these_bands_eV": 3.8}, "structure": {"cell": {"a": 3.722, "c": 36.596}, "sites": [["Zn", "3a", 0, 0, 0], ["Zn", "3a", 0, 0, 0.247], ["Zn", "3a", 0, 0, 0.494], ["Be", "3a", 0, 0, 0.7466], ["S", "3a", 0, 0, 0.1837], ["S", "3a", 0, 0, 0.4303], ["S", "3a", 0, 0, 0.6895], ["S", "3a", 0, 0, 0.9367]], "relaxed_in": "r²SCAN", "starting_structure": "a calculated one from the Materials Project"}, "ground_state": {"method": "r²SCAN", "program": "dft", "energy_above_hull_meV_per_atom": 37, "magnetic_order": "none"}, "notes_on_the_results": {"notes": ["The bands are r²SCAN's, corrected by a fit to HSE06's own levels at 49 k-points. Near the edges the fit misses a point that is left out of it by about 2 meV, on average.", "The bands have a gap of 3.80 eV, against a gap of 3.15 eV in r²SCAN with spin–orbit coupling.", "The sums count the calculated bands' states within 1.2 eV of the band edges, with BoltzTraP2's limit on the Fermi function's argument (fd._FD_XMAX) set to 60. For the second set, our script finds the mean squared velocity at each energy in bins of 0.005 meV, on up to eight randomly shifted k-meshes.", "BoltzTraP2 interpolated the bands from 1,222 k-points that symmetry leaves distinct, and misses further points near the edges by about 1 meV. The crystal's lattice planes lie up to 12.2 Å apart, so each k-point near a band edge was put on a line of 16 across the zone, at right angles to those planes. As a check, the sums were repeated with lines of half as many, and with a Fourier series that is smoother from one line to the next, each time with other random shifts. That changes the given tables of Seebeck coefficients and conductivities by 4% or less, with a coefficient's size taken as at least 86 μV/K and at most 500. Any that it changes by over 5%, or doesn't give, is null, as is an axis's coefficient wherever its conductivity is. So is any mass or power factor that rests on one, or itself changes by over 10%, or whose best doping isn't settled.", "A Seebeck coefficient is also null where the Fermi level would lie over 0.5 eV beyond the gap, which wasn't calculated.", "The highest power factor is sought among the dopings of 10¹⁷ to 10²¹ per cm³ that give the coefficient the carriers' own sign, and leave the Fermi level within 0.5 eV of the gap. At 300 and 600 K its coefficient is under 100 μV/K in size, so the carriers' own conduction of heat would leave a poor thermoelectric."]}, "run_times": {"this_property": ["r²SCAN+SOC single point with band energies, 5 runs (8 atoms, 100 k-points): from 7 s (bands at 16 k-points) to 19 s (bands at 87 k-points) on 16 vCPUs (AMD EPYC), summing to 54 s.", "r²SCAN+SOC single point with band energies (8 atoms, 100 k-points, bands at 8 k-points): 14 s on 4 vCPUs (AMD EPYC).", "Gaussian-process model of a hybrid's correction to the bands, 3 runs: 1 to 2 s each on 4 vCPUs (AMD EPYC), summing to 5 s.", "HSE06+SOC single point with band energies, 2 runs (8 atoms, 49 k-points, light settings): 99 s (bands at 18 k-points) and 1.9 min (bands at 23 k-points) on 16 vCPUs (AMD EPYC).", "r²SCAN+SOC single point with band energies, 6 runs (8 atoms, 100 k-points): from 37 s (bands at 178 k-points) to 70 s (bands at 177 k-points) on 16 vCPUs (Intel Xeon), summing to 5.7 min.", "BoltzTraP2, band interpolation and Boltzmann transport, 3 runs (8 atoms, 20 bands): from 39 s (626 irreducible k-points) to 87 s (1,222 irreducible k-points) on 4 vCPUs (Intel Xeon), summing to 3.4 min.", "Together these used 2.9 vCPU-hours."]}}